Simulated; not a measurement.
{"formula": "Rh3AuZn4", "space_group": "Pmmm", "property": "plasma frequency and Fermi velocity", "method": {"name": "r²SCAN", "program": "The DFT code and BoltzTraP2 26.3.1", "known_error": "In our tests on 28 metals, its plasma frequencies missed the measured ones by 13% in the median and were mostly too high, most of all in the magnets Fe and FeSn, at 1.7 and 2.6 times the measured."}, "notes": ["BoltzTraP2 interpolated the bands from 322 irreducible k-points. The sums over the Fermi surface are at 300 K, without spin–orbit coupling. The plasma frequency is Drude's, unscreened. All electrons are taken to have one mean free path λ, which isn't calculated. Correlations that make electrons heavier are left out."], "structure": {"cell": {"a": 3.117, "b": 4.202, "c": 8.41}, "sites": [["Rh", "1a", 0, 0, 0], ["Rh", "2r", 0, 0.5, 0.2542], ["Au", "1c", 0, 0, 0.5], ["Zn", "1f", 0.5, 0.5, 0], ["Zn", "1h", 0.5, 0.5, 0.5], ["Zn", "2s", 0.5, 0, 0.2382]], "relaxed_in": "r²SCAN", "starting_structure": "a calculated one from the Alexandria database"}, "values": {"plasma_frequency_eV": 5.21, "rms_fermi_velocity_1e5_m_per_s": 7.17, "resistivity_times_mean_free_path_1e-16_ohm_m2": 14.1, "lowest_plasma_frequency_eV": 5.08, "highest_plasma_frequency_eV": 5.33, "resistivity_times_mean_free_path_along_best_axis_1e-16_ohm_m2": 13.2, "resistivity_times_mean_free_path_along_worst_axis_1e-16_ohm_m2": 14.8}, "ground_state": {"method": "r²SCAN", "program": "dft", "energy_above_hull_meV_per_atom": 7, "magnetic_order": "none"}, "notes_on_the_results": {"notes": ["The plasma frequency is 5.33 eV along c, 5.21 along b and 5.08 along a, with a root mean square of 5.21. On their own k-mesh, these sums have 0.28 states per eV and atom at the Fermi level.", "The resistivity times λ is 13.2 × 10⁻¹⁶ Ω m² along c, 14.4 along b and 14.8 along a, with a harmonic mean of 14.1."]}, "run_times": {"this_property": ["r²SCAN single point with band energies (8 atoms, 420 k-points, bands at 130 k-points): 23 s on 4 vCPUs (AMD EPYC).", "r²SCAN single point with band energies, 2 runs (8 atoms, 420 k-points): 9 s (bands at 322 k-points) and 11 s (bands at 320 k-points) on 16 vCPUs (AMD EPYC).", "BoltzTraP2, band interpolation and Boltzmann transport, 2 runs (8 atoms): 13 s (6 bands, 130 irreducible k-points) and 18 s (7 bands, 322 irreducible k-points) on 4 vCPUs (AMD EPYC).", "Together these used 8.9 vCPU-minutes."]}}